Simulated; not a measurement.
{"material": "HfO2 with Yb on 6.25% of the cation sites and compensating vacancies on 1.56% of the O sites, stress-free", "series": ["HfO2 with 2 X on cation sites and 1 anion vacancy, in a cell of 32 formula units, stress-free: the element X changes", "Fluorite oxides with 2 Yb on cation sites and 1 anion vacancy, in a cell of 32 formula units, stress-free: the host changes", "HfO2 with 2n Yb on cation sites and n anion vacancies, in a cell of 32 formula units, stress-free: the number n changes"], "method": "Plane-wave PAW DFT in our DFT code, with static nuclei, in a neutral periodic cell of 32 formula units, Hf30Yb2O63. Structures were searched with the learned potential PET-MAD, which also proposed the steps, and relaxed on r²SCAN+rVV10's forces at the k-point (¼, ¼, ¼). Values in r²SCAN, PBEsol and LDA are each relaxed again in that functional, on its own lattice, and HSE06's are single points on the r²SCAN+rVV10 structures. Energies, gaps and charges are taken on four k-points that include Γ, after a search for lower electronic states, which also tries spin in the main method, and in the others if the gap is narrow. A gap is between the last filled and the first empty level there, a defect's included. The smooth cutoff is centred at 570 eV, or 510 eV in HSE06. The cell's edges are free and its angles held. The polar phase's long axis is a, its polar and spacer layers alternate along b, and its polar axis is c. Space groups are those of the pure oxides. The starting state was tested for a plateau by relaxing its atoms further, towards 0.001 eV/Å, and then its cell if they moved, and any fall of over 0.5 meV per formula unit was kept. The reversed states and any minimum on a route weren't tested so. The cations are in one fixed quasi-random arrangement. The 4f shell of Yb is held in the core. Coordinations are Hoppe's effective ones, with their weighted bond lengths. The dopants' and vacancies' sites aren't searched again in the reversed state, so it can differ in energy. Uniform reversal is a climbing elastic band on which the rows of anions along c are held in step, as is the ions' net shift along a and b. The atoms are otherwise free. A barrier is its top over the starting state. That top wasn't tested for a second unstable direction, so a lower way may lie beside it. The polarisation is half the charge that a reversal moves along c, by Berry phases. Those phases, and the images' and the reversed state's energies, are at (¼, ¼, ¼). The steepest slope is the field along c at which the band's own path would run downhill throughout. Nothing is relaxed in a field, so it only estimates the intrinsic coercive field. Real films switch by nuclei and moving walls, at lower fields. The free path holds no atoms, and its barrier depends on the cell's size. It was searched with PET-MAD, on which its way between the saddles rests. The other methods have only the saddle that is highest in the main one.", "known_errors": ["The checks against measurements give mean differences, for r²SCAN+rVV10 unless another method is named. Our marks were set beforehand. A value's is in brackets, and changes between compositions or stresses have to be within 50% of their size, with 80% going the right way.", "The polarisation by the tetragonal route, against spontaneous ones inferred from Y-doped HfO2 films: 12% off on 3 values (mark 20%). This met our marks.", "That polarisation, against √3 times the remanent one of (111) HfO2 films with Ce, Y or Zr: 2.1 times as large on 5 values (mark 20%); the changes are 46% off; 2 of 2 go the right way. This missed our marks. A remanent value counts only the part of a film that is polar and switches.", "The steepest slope of a uniform reversal's energy against its polarisation, on the route where it's least, against the coercive fields along c of (111) HfO2 films with Ce, Y or Zr: 7.7 times as large on 5 values (mark 50%). This missed our marks. Films switch by nuclei and moving walls.", "Barriers have no measured values. Other dopants weren't checked, nor the effects of vacancies or strain.", "VASP's r²SCAN+rVV10 differs by 4% on 22 barriers (of 74 meV per formula unit on average).", "In undoped crystals, on 24 barriers (of 106 meV per formula unit on average), the differences from the RPA are 5% for r²SCAN+rVV10, 7% for r²SCAN, 5% for PBEsol, 9% for LDA and 12% for HSE06.", "The free path is searched twice, the second time harder, and the lower sound one is kept. ", "Our DFT code warns that the Berry phases' mesh is coarse, but 2×2×4 k-points changed 15 polarisations by 0.3% at most.", "Another quasi-random arrangement of the dopants changed 48 uniform barriers by 11% on average, and 37 meV per formula unit at most."], "starting_state": {"r²SCAN+rVV10": {"a_b_c_A": [5.24, 5.03, 5.069], "volume_per_cation_site_A3": 33.4, "by_element": {"Yb": {"coordination": 6.3, "bond_A": 2.226, "bader_charge_e": 2.2}, "Hf": {"coordination": 6.7, "bond_A": 2.129, "bader_charge_e": 2.73}, "O": {"coordination": 3.4, "bond_A": 2.132, "bader_charge_e": -1.37}}, "mean_anion_shifts_from_fluorite_A": {"tetragonal_along_a": 0.342, "polar_along_c": 0.273, "antipolar_along_c": 0.273}}, "gap_eV": {"r²SCAN+rVV10": 3.82, "HSE06": 4.95}}, "uniform_reversal": {"by the tetragonal structure": {"motion": "The threefold oxygens go back through their fluorite sites, and the same layers end polar.", "barrier_meV_per_formula_unit": {"r²SCAN+rVV10": 65.6, "r²SCAN": 70.2, "PBEsol": 61.5, "LDA": 60.4, "HSE06": 60.3}, "polarisation_uC_per_cm2": {"r²SCAN+rVV10": 49.7, "r²SCAN": 47.9, "PBEsol": 50.0, "LDA": 52.2}, "steepest_slope_as_a_field_there_and_back_MV_per_cm": {"r²SCAN+rVV10": [17.0, 13.4], "r²SCAN": [16.9, 16.2], "PBEsol": [16.4, 13.2], "LDA": [17.6, 13.4]}, "reversed_state's_energy_meV_per_formula_unit": {"r²SCAN+rVV10": 12.9, "r²SCAN": 12.7, "PBEsol": 11.7, "LDA": 11.7}, "r²SCAN+rVV10": {"tetragonal_minimum": "a distorted one, in which only 53% of the Hf and Zr that could have eight bonds keep them", "anions'_mean_travel_against_the_cations_A": 0.54, "effective_charge_of_an_anion_over_that_travel_e": -1.95, "images": {"charge_switched_uC_per_cm2": [0.0, 6.5, 13.2, 20.7, 28.7, 38.7, 45.5, 55.4, 68.9, 77.0, 85.1, 92.6, 99.3], "energy_meV_per_formula_unit": [0.0, 10.2, 33.2, 54.6, 61.8, 55.4, 50.3, 56.3, 65.5, 60.0, 42.7, 22.1, 12.9], "largest_force_left_eV_per_A": 0.08}}, "top": {"r²SCAN+rVV10": {"a_b_c_A": [5.201, 5.068, 5.074], "volume_per_cation_site_A3": 33.44, "by_element": {"Yb": {"coordination": 6.8, "bond_A": 2.243, "bader_charge_e": 2.21}, "Hf": {"coordination": 6.3, "bond_A": 2.123, "bader_charge_e": 2.73}, "O": {"coordination": 3.2, "bond_A": 2.13, "bader_charge_e": -1.37}}, "mean_anion_shifts_from_fluorite_A": {"tetragonal_along_a": 0.28, "polar_along_c": -0.096, "antipolar_along_c": -0.082}}, "gap_eV": {"r²SCAN+rVV10": 4.44, "HSE06": 5.57}}}, "with the layers changing roles": {"motion": "The spacer layers turn polar as the polar ones turn into spacers. Halfway is the Pbcn structure, or the tetragonal one where the antipolar shift vanishes.", "barrier_meV_per_formula_unit": {"r²SCAN+rVV10": 99.4, "r²SCAN": 71.9, "PBEsol": 95.4, "HSE06": 58.6}, "HSE06_along_the_band": {"about": "The r²SCAN+rVV10 top is image 8, where the start is 0. HSE06 was run on each inner image whose r²SCAN+rVV10 energy over the start is positive and exceeds 80% of HSE06's at that top, and its highest counts as its top. Its own path wasn't relaxed.", "energy_by_image_meV_per_formula_unit": {"2": 34.4, "3": 50.9, "4": 45.9, "5": 36.6, "6": 31.5, "7": 42.4, "8": 55.2, "9": 58.6, "10": 42.6}}, "another_way": "In r²SCAN+rVV10 this band keeps an antipolar shift halfway, as the Pbcn structure does. A second band to the same state, begun by the tetragonal structure, has a barrier of 66.5 meV per formula unit. So this route's other values aren't for the lowest way to that state.", "polarisation_uC_per_cm2": {"r²SCAN+rVV10": 50.0, "r²SCAN": 47.8, "PBEsol": 49.7, "LDA": 52.0}, "steepest_slope_as_a_field_there_and_back_MV_per_cm": {"r²SCAN+rVV10": [17.7, 15.6], "r²SCAN": [14.2, 12.8], "PBEsol": [16.9, 14.7]}, "reversed_state's_energy_meV_per_formula_unit": {"r²SCAN+rVV10": 14.1, "r²SCAN": 13.8, "PBEsol": 14.8, "LDA": 15.9}, "no_field": "In LDA the band takes another way, or is too irregular for one.", "antipolar_shift_near_halfway_A": {"r²SCAN+rVV10": 0.37, "r²SCAN": 0.38, "PBEsol": 0.37, "LDA": 0.01}, "r²SCAN+rVV10": {"anions'_mean_travel_against_the_cations_A": 0.544, "effective_charge_of_an_anion_over_that_travel_e": -1.94, "images": {"charge_switched_uC_per_cm2": [0.0, 9.6, 20.3, 30.9, 40.7, 45.8, 49.8, 52.4, 58.2, 67.7, 78.5, 89.9, 99.9], "energy_meV_per_formula_unit": [0.0, 16.1, 54.4, 84.8, 94.5, 93.1, 92.4, 96.0, 99.5, 90.8, 61.9, 27.2, 14.1], "largest_force_left_eV_per_A": 0.05}}, "top": {"r²SCAN+rVV10": {"a_b_c_A": [5.512, 5.013, 5.139], "volume_per_cation_site_A3": 35.5, "by_element": {"Yb": {"coordination": 5.7, "bond_A": 2.21, "bader_charge_e": 2.22}, "Hf": {"coordination": 5.7, "bond_A": 2.082, "bader_charge_e": 2.73}, "O": {"coordination": 2.9, "bond_A": 2.089, "bader_charge_e": -1.37}}, "mean_anion_shifts_from_fluorite_A": {"tetragonal_along_a": 0.472, "polar_along_c": -0.05, "antipolar_along_c": 0.313}}, "gap_eV": {"r²SCAN+rVV10": 4.03, "HSE06": 5.17}}}, "across the cation planes": {"motion": "The threefold oxygens go on through a plane of cations, by the Pbcm structure. That moves charge the opposite way to the other two routes.", "barrier_meV_per_formula_unit": {"r²SCAN+rVV10": 167.1, "r²SCAN": 179.2, "PBEsol": 167.7, "LDA": 165.1, "HSE06": 196.4}, "polarisation_uC_per_cm2": {"r²SCAN+rVV10": 67.2, "r²SCAN": 68.4, "PBEsol": 67.0, "LDA": 66.9}, "steepest_slope_as_a_field_there_and_back_MV_per_cm": {"r²SCAN+rVV10": [18.9, 17.8], "r²SCAN": [19.6, 19.2], "PBEsol": [19.0, 18.5], "LDA": [19.7, 18.9]}, "reversed_state's_energy_meV_per_formula_unit": {"r²SCAN+rVV10": 2.6, "r²SCAN": 2.7, "PBEsol": 2.5, "LDA": 2.4}, "r²SCAN+rVV10": {"anions'_mean_travel_against_the_cations_A": 0.701, "effective_charge_of_an_anion_over_that_travel_e": -2.03, "images": {"charge_switched_uC_per_cm2": [0.0, 7.5, 17.6, 31.0, 47.9, 67.2, 86.0, 102.8, 116.9, 127.1, 134.5], "energy_meV_per_formula_unit": [0.0, 9.9, 45.2, 95.9, 145.0, 167.0, 146.0, 95.6, 43.5, 11.9, 2.6], "largest_force_left_eV_per_A": 0.07}}, "top": {"r²SCAN+rVV10": {"a_b_c_A": [5.273, 4.984, 4.968], "volume_per_cation_site_A3": 32.64, "by_element": {"Yb": {"coordination": 6.1, "bond_A": 2.235, "bader_charge_e": 2.2}, "Hf": {"coordination": 6.1, "bond_A": 2.111, "bader_charge_e": 2.71}, "O": {"coordination": 3.1, "bond_A": 2.105, "bader_charge_e": -1.36}}, "mean_anion_shifts_from_fluorite_A": {"tetragonal_along_a": 0.357, "polar_along_c": 0.612, "antipolar_along_c": 0.612}}, "gap_eV": {"r²SCAN+rVV10": 3.67, "HSE06": 4.7}}}}, "easiest_uniform_route": {"r²SCAN+rVV10": "by the tetragonal structure or with the layers changing roles (within 2 meV)", "note": "r²SCAN+rVV10 counts the second band with the layers changing roles. The other methods have only the first bands."}, "lowest_free_path_found": {"search": "PET-MAD relaxed 14 paths, towards 3 reversed states. The one that was kept, by its r²SCAN+rVV10 top, began as the route across the cation planes, taken by single rows of oxygen. It has 9 high summits in PET-MAD, of which r²SCAN+rVV10 refined 2. No path began from the second, lower band with the layers changing roles, which might have led to a lower one.", "barrier_meV_per_formula_unit": {"r²SCAN+rVV10": 53.0, "r²SCAN": 57.4, "PBEsol": 52.0, "LDA": 51.2, "HSE06": 62.6}, "PET-MAD": {"deepest_well_on_the_way_under_both_polar_states_meV_per_formula_unit": 11}, "r²SCAN+rVV10": {"barrier_eV_per_cell": 1.7, "barrier_over_the_lowest_uniform_one": 0.81, "rows_of_oxygen_at_the_top": {"under a fifth of the way": 6, "on their way": 2, "over four fifths of the way": 0}}, "top": {"r²SCAN+rVV10": {"a_b_c_A": [5.231, 5.008, 5.059], "volume_per_cation_site_A3": 33.13, "by_element": {"Yb": {"coordination": 6.2, "bond_A": 2.231, "bader_charge_e": 2.2}, "Hf": {"coordination": 6.6, "bond_A": 2.128, "bader_charge_e": 2.72}, "O": {"coordination": 3.4, "bond_A": 2.128, "bader_charge_e": -1.37}}, "mean_anion_shifts_from_fluorite_A": {"tetragonal_along_a": 0.349, "polar_along_c": 0.421, "antipolar_along_c": 0.425}}, "gap_eV": {"r²SCAN+rVV10": 3.79, "HSE06": 4.92}}}, "changes": {"from": "HfO2, stress-free", "the barrier to uniform reversal by the tetragonal structure, in meV per formula unit": {"r²SCAN+rVV10": -20.0, "r²SCAN": -14.4, "PBEsol": -18.3, "LDA": -18.5, "HSE06": -19.9, "methods_agree_on_the_sign": "yes"}, "the barrier to uniform reversal with the layers changing roles, in meV per formula unit": {"r²SCAN+rVV10": 6.6, "r²SCAN": 6.4, "PBEsol": 5.1, "HSE06": 6.6, "methods_agree_on_the_sign": "yes among these, but there is no value in LDA"}, "the barrier to uniform reversal across the cation planes, in meV per formula unit": {"r²SCAN+rVV10": -0.6, "r²SCAN": -2.8, "PBEsol": -2.8, "LDA": -1.1, "HSE06": -3.7, "methods_agree_on_the_sign": "too close to tell"}, "the barrier on the lowest free path found, in meV per formula unit": {"r²SCAN+rVV10": -7.9, "r²SCAN": -8.0, "PBEsol": -8.0, "LDA": -8.5, "methods_agree_on_the_sign": "yes"}, "the polarisation that reverses by the tetragonal structure, in μC/cm²": {"r²SCAN+rVV10": -4.2, "r²SCAN": -4.3, "PBEsol": -4.4, "LDA": -4.7, "methods_agree_on_the_sign": "yes"}, "the polarisation that reverses across the cation planes, in μC/cm²": {"r²SCAN+rVV10": -1.0, "r²SCAN": -0.9, "PBEsol": -0.7, "LDA": -0.5, "methods_agree_on_the_sign": "yes"}}, "r²SCAN+rVV10_structure_at_the_top_by_the_tetragonal_structure": {"cell_A": [[10.401, 0.0, 0.0], [0.0, 10.136, 0.0], [0.0, 0.0, 10.149]], "fractional_positions": {"Yb": "0.9898 0.0091 0.0268; 0.2490 0.5102 0.2762", "Hf": "0.9937 0.0039 0.5270; 0.0160 0.2531 0.2687; 0.0024 0.2567 0.7754; 0.9933 0.5131 0.0295; 0.9923 0.5011 0.5254; 0.0085 0.7535 0.2728; 0.0027 0.7493 0.7802; 0.2468 0.9989 0.2692; 0.2553 0.9963 0.7659; 0.2385 0.2359 0.0031; 0.2418 0.2442 0.5224; 0.2615 0.5067 0.7777; 0.2450 0.7530 0.0196; 0.2374 0.7387 0.5249; 0.4952 0.0026 0.0191; 0.4889 0.9945 0.5153; 0.5076 0.2389 0.2820; 0.4984 0.2471 0.7720; 0.5164 0.5103 0.0150; 0.4959 0.4986 0.5210; 0.5085 0.7382 0.2757; 0.5048 0.7509 0.7673; 0.7603 0.0064 0.2847; 0.7587 0.0098 0.7770; 0.7364 0.2470 0.0359; 0.7448 0.2466 0.5332; 0.7592 0.5015 0.2801; 0.7601 0.5090 0.7783; 0.7415 0.7602 0.0259; 0.7466 0.7501 0.5257", "O": "0.1446 0.1270 0.1423; 0.0984 0.1097 0.3854; 0.1497 0.1029 0.6321; 0.1097 0.1229 0.8864; 0.1147 0.3736 0.1249; 0.1579 0.3540 0.3810; 0.0832 0.3472 0.6179; 0.1616 0.3607 0.8651; 0.1411 0.6300 0.1353; 0.1012 0.6185 0.3947; 0.1485 0.5998 0.6393; 0.1084 0.6157 0.8894; 0.1002 0.8716 0.1433; 0.1628 0.8609 0.3848; 0.0863 0.8525 0.6299; 0.1555 0.8628 0.8786; 0.3926 0.1643 0.1326; 0.3521 0.1307 0.3906; 0.3987 0.1265 0.6417; 0.3538 0.1245 0.8851; 0.4103 0.3870 0.3721; 0.3420 0.3780 0.6358; 0.4018 0.3783 0.9087; 0.4000 0.6152 0.1469; 0.3626 0.6412 0.4046; 0.3988 0.6236 0.6524; 0.3612 0.6327 0.8995; 0.3368 0.9040 0.1128; 0.4121 0.8943 0.3593; 0.3408 0.8788 0.6214; 0.4066 0.8868 0.8713; 0.6385 0.1107 0.1545; 0.6073 0.1148 0.4060; 0.6452 0.1285 0.6595; 0.5988 0.1397 0.9073; 0.5825 0.3664 0.1433; 0.6594 0.3617 0.3925; 0.5908 0.3733 0.6463; 0.6597 0.3879 0.9028; 0.6529 0.6179 0.1458; 0.6076 0.6115 0.3962; 0.6492 0.6239 0.6479; 0.6106 0.6365 0.8944; 0.5799 0.8547 0.1273; 0.6566 0.8596 0.3820; 0.5911 0.8696 0.6328; 0.6504 0.8881 0.8941; 0.8832 0.1423 0.1611; 0.8535 0.1284 0.4129; 0.8987 0.1305 0.6553; 0.8484 0.1449 0.9007; 0.8453 0.3919 0.1279; 0.9106 0.3865 0.3772; 0.8406 0.3881 0.6351; 0.9160 0.4001 0.8772; 0.8968 0.6331 0.1584; 0.8528 0.6270 0.4078; 0.8986 0.6317 0.6543; 0.8564 0.6363 0.9080; 0.8374 0.8876 0.1391; 0.9085 0.8849 0.3831; 0.8369 0.8936 0.6279; 0.8981 0.8849 0.8763"}}, "notes_on_the_results": {"doubts": ["In LDA the band with the layers changing roles settled on another way than in r²SCAN+rVV10, so its top (59.5 meV per formula unit) isn't counted as this route's barrier."]}, "run_times": ["tighter r²SCAN+rVV10 relaxations of the phases in our DFT code, 15 runs (95 atoms): 56 to 195 s each on 8 vCPUs (AMD EPYC, Intel Xeon).", "one route's r²SCAN+rVV10 relaxations and elastic bands in our DFT code, with starts and steps from PET-MAD, 5 runs (95 atoms): 1,011 to 1,945 s each on 8 vCPUs (AMD EPYC, Intel Xeon).", "a search for paths with PET-MAD, and its r²SCAN+rVV10 saddles in our DFT code, 2 runs (95 atoms): 1,445 to 1,849 s each on 16 vCPUs (AMD EPYC, Intel Xeon).", "r²SCAN+rVV10 single points in our DFT code, with a search for lower electronic states and Bader charges (95 atoms): 1,411 s on 16 vCPUs (Intel Xeon).", "the phases, bands and saddle relaxed again in r²SCAN, in our DFT code, with steps from PET-MAD (95 atoms): 3,136 s on 8 vCPUs (AMD EPYC).", "tighter r²SCAN relaxations of the phases in our DFT code (95 atoms): 337 s on 8 vCPUs (AMD EPYC).", "r²SCAN single points in our DFT code, with a search for lower electronic states (95 atoms): 620 s on 16 vCPUs (AMD EPYC).", "the phases, bands and saddle relaxed again in PBEsol, in our DFT code, with steps from PET-MAD (95 atoms): 1,567 s on 8 vCPUs (AMD EPYC).", "tighter PBEsol relaxations of the phases in our DFT code (95 atoms): 245 s on 8 vCPUs (Intel Xeon).", "PBEsol single points in our DFT code, with a search for lower electronic states (95 atoms): 399 s on 16 vCPUs (AMD EPYC).", "the phases, bands and saddle relaxed again in LDA, in our DFT code, with steps from PET-MAD (95 atoms): 2,958 s on 8 vCPUs (AMD EPYC).", "tighter LDA relaxations of the phases in our DFT code (95 atoms): 169 s on 8 vCPUs (AMD EPYC).", "LDA single points in our DFT code, with a search for lower electronic states (95 atoms): 280 s on 16 vCPUs (AMD EPYC).", "HSE06 single points in our DFT code, with a search for lower electronic states (95 atoms): 102 s on one H200.", "r²SCAN+rVV10 single points in our DFT code, with a search for lower electronic states and Berry phases (95 atoms): 1,735 s on 16 vCPUs (AMD EPYC).", "r²SCAN single points in our DFT code, with a search for lower electronic states and Berry phases (95 atoms): 1,448 s on 16 vCPUs (AMD EPYC).", "PBEsol single points in our DFT code, with a search for lower electronic states and Berry phases (95 atoms): 1,203 s on 16 vCPUs (AMD EPYC).", "LDA single points in our DFT code, with a search for lower electronic states and Berry phases (95 atoms): 838 s on 16 vCPUs (Intel Xeon).", "r²SCAN+rVV10 single points in our DFT code, with a search for lower electronic states, 3 runs (95 atoms): 154 to 228 s each on 16 vCPUs (AMD EPYC).", "HSE06 single points in our DFT code, with a search for lower electronic states (95 atoms): 99 s on one H100."]}